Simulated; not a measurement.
{"material": "amorphous SiO₂/largely crystalline HfO₂ with an oxide layer of 50% Ag and 50% Y, at 10.9×10¹⁴ cations/cm²", "family": "thinner and thicker dipole layers between amorphous silica and largely crystalline hafnia", "design": {"dopant": "Ag", "codopant": "Y", "share": 50, "cations": 12}, "added_cations_1e14_per_cm2": {"Ag": 5.44, "Y": 5.44}, "method": "Learned potentials made this structure. NEP89 quenched the two films, and PET-MAD relaxed them, and then, with every mass set to 25 u, melted the middle of the stack at 5000 K, held it at 3200 K for 4.5 ps, cooled it to 1400 K in 9 ps and then to 100 K, and relaxed it. r²SCAN at 500 eV (PAW, Γ point, dipole correction) then relaxed it for up to 12 steps, towards 0.12 eV/Å. Atoms tagged 0 stayed where the potentials put them, and those tagged 2 moved as one body. The undoped stacks' and crystalline oxides' values were calculated beforehand in the DFT code, with the same PAW files. A threshold shift is the vacuum step of a blank, which is the same stack with a layer of HfO₂, less this stack's. The blank's layer has as many cations as this one. What HSE06 adds to the blank is taken from a blank with eight. No cell was tested for whether bonds still join the silica to the hafnia.", "check_against_measurements": "At this dose the method failed its check. With La, Al and Y, mean shifts from the blank were 0.37 V off, where predicting no shift gives 0.29, though the three came out in the measured order. From the stack with no layer, which wasn't the check's zero, they were 0.20 V off. The measured values were interpolated or scaled from other doses, and the other elements and quantities are unchecked at this one. No measured shift was compared for Ag. Measured with Y alone, in other stacks: −0.14 V for 0.1 nm of its oxide, and −0.22 V for 0.7 nm (Zheng et al., IEEE Transactions on Electron Devices, 2022).", "limits": "There is no silicon channel, gate metal or fixed charge, and the layer was put at the interface by hand. The potentials have no explicit long-range electrostatics. PET-MAD's energies favour large dipoles more than r²SCAN's do, so it probably exaggerates differences between layers. The slab's free faces can set its gap. The melt's height is fixed by an assumed volume for each oxide, which the added thickness mostly repeats.", "note": "This is one small glass. Its step scatters from glass to glass by 0.6 to 1.2 V, depending on the layer, so only the mean of many is a prediction. A state's shares are as the DFT code divides it among the atoms, and another division would give other shares.", "zero_of_the_shifts": "The blank only adds HfO₂ to HfO₂, which should shift nothing, yet its vacuum step lies 0.41 ± 0.05 V from that of the stack with no layer, for an unknown cause. So the zero of these shifts is unsure by about that much, and those from the blank were mostly more negative than the measured ones.", "threshold_shift_of_all_cells_V": {"mean": -1.019, "standard_error": 0.088, "cells": 117, "mean_from_the_stack_with_no_layer": -0.579}, "r2SCAN": {"vacuum_step_hafnia_less_silica_eV": -0.67, "slab_gap_eV": 2.126, "highest_filled_state_shares": {"O": 0.45, "Si": 0.0, "Hf": 0.04, "Y": 0.0, "Ag": 0.51}, "lowest_empty_state_shares": {"O": 0.34, "Si": 0.03, "Hf": 0.02, "Y": 0.02, "Ag": 0.59}, "threshold_shift_V": -1.017, "largest_force_left_eV_per_angstrom": 0.114, "dopants": {"Ag": {"effective_coordination_number": 2.69, "oxygen_bond_angstrom": 2.254, "share_of_its_oxygens_on_Si": 0.31, "share_of_its_oxygens_on_Hf": 0.69}, "Y": {"effective_coordination_number": 4.95, "oxygen_bond_angstrom": 2.261, "share_of_its_oxygens_on_Si": 0.16, "share_of_its_oxygens_on_Hf": 0.84}}, "Si_O_Si_bridges": 45, "oxygens_on_one_Si": 6, "O_O_bonds": 0}, "structure_from_the_learned_potentials": {"cell_angstrom": [10.5, 10.5, 30.0], "elements": "O O O O O Si O Si O O O O Si O Si O Si O Si O O O O Si O Si Si Si O Si O O O Si O Si Si O Si Si O O Si O O Si O Si O O O O O O O Si Si O O O O Si O O O O O O Si O O Si O Hf O O O O Hf Hf O O Hf O O Hf O O Hf O Hf O O O O O Hf O Hf O O O O O O O Hf O O O Hf Hf Hf O O Hf O Hf Hf O O O Hf Hf Hf O O O O O O Hf Hf Hf O O Hf O O O O O O Hf Y Ag O Y O Ag Ag O Ag O Y O O O Y O O O Y Ag Y O O Ag", "tags": "000101110101011001100000000101101110000000101101110011000101111110111101122221211211221121212222121122221221211221121212221111222112111211111212111111111111111111111111", "positions_angstrom": [[1.98, 3.914, 7.85], [7.871, 2.614, 7.967], [5.545, 5.747, 6.472], [5.103, 8.141, 10.361], [4.013, 0.08, 5.891], [3.075, 3.508, 12.142], [5.17, 5.602, 10.182], [2.597, 6.27, 13.2], [9.98, 6.447, 5.09], [5.806, 3.066, 10.519], [4.756, 4.007, 8.239], [8.215, 8.28, 12.134], [0.583, 4.335, 8.579], [7.279, 9.355, 9.791], [3.36, 0.57, 12.079], [0.914, 9.46, 8.829], [7.845, 2.907, 6.352], [2.225, 4.67, 12.916], [1.889, 0.167, 9.441], [8.814, 4.104, 5.831], [8.344, 1.584, 5.517], [6.611, 7.559, 8.149], [1.002, 4.284, 5.436], [5.262, 9.753, 6.508], [1.362, 9.98, 6.315], [8.335, 0.04, 6.039], [10.143, 5.045, 5.93], [9.957, 0.955, 11.021], [5.351, 8.254, 5.884], [7.837, 6.791, 12.677], [10.065, 1.324, 12.558], [2.798, 0.661, 8.143], [3.536, 6.375, 14.537], [8.544, 8.715, 10.587], [2.517, 2.0, 12.328], [9.176, 7.733, 5.728], [5.084, 4.227, 6.67], [10.095, 8.07, 7.025], [2.203, 3.553, 6.262], [0.196, 9.522, 7.38], [6.27, 3.27, 6.102], [4.989, 9.603, 8.095], [5.668, 2.494, 12.054], [9.394, 0.018, 7.294], [8.718, 1.883, 10.418], [4.749, 4.096, 9.832], [2.123, 1.965, 5.957], [5.02, 6.788, 11.248], [9.604, 9.885, 10.774], [4.582, 3.526, 12.824], [6.756, 10.362, 6.379], [8.835, 9.25, 5.11], [3.191, 10.08, 13.299], [4.929, 1.05, 11.961], [10.26, 2.956, 8.752], [2.582, 0.539, 6.544], [6.294, 7.138, 6.601], [2.927, 10.371, 10.654], [7.734, 7.048, 5.92], [8.266, 6.696, 14.204], [8.379, 4.546, 9.676], [9.322, 5.743, 10.288], [6.257, 6.589, 12.315], [1.382, 7.276, 13.504], [0.824, 1.168, 10.152], [10.331, 5.324, 7.532], [3.29, 3.816, 10.546], [0.362, 5.216, 9.98], [8.729, 2.992, 9.251], [7.045, 2.511, 12.829], [3.7, 4.014, 5.853], [5.951, 8.705, 9.1], [6.96, 2.707, 18.751], [1.829, 7.256, 23.383], [5.327, 0.573, 24.91], [0.079, 0.886, 23.084], [5.326, 3.38, 24.848], [5.774, 3.533, 16.527], [8.83, 2.006, 23.378], [5.554, 7.983, 17.672], [9.434, 8.624, 18.696], [1.827, 0.573, 24.905], [3.56, 3.181, 20.708], [1.827, 2.192, 21.163], [5.33, 8.633, 24.856], [5.33, 7.257, 23.387], [7.372, 1.082, 16.632], [10.24, 6.785, 16.378], [3.58, 9.921, 24.482], [1.642, 7.107, 21.175], [0.08, 9.923, 24.48], [0.363, 2.722, 16.341], [3.578, 0.887, 23.09], [8.829, 5.82, 24.908], [5.324, 5.819, 24.91], [7.083, 8.665, 22.905], [1.924, 2.79, 17.604], [0.078, 6.139, 23.088], [8.08, 9.914, 17.582], [5.788, 4.594, 20.157], [1.827, 5.819, 24.903], [3.578, 6.14, 23.088], [1.825, 3.38, 24.843], [7.078, 6.141, 23.095], [1.48, 8.235, 18.748], [3.572, 3.409, 22.893], [0.076, 4.669, 24.472], [5.481, 7.265, 21.343], [0.078, 8.66, 22.902], [10.481, 6.182, 19.264], [0.136, 1.326, 20.137], [3.575, 4.67, 24.474], [5.327, 2.005, 23.381], [8.9, 1.939, 21.17], [7.544, 8.061, 16.909], [7.08, 9.923, 24.486], [5.333, 2.154, 21.267], [1.827, 2.005, 23.374], [7.042, 6.229, 20.842], [1.832, 8.631, 24.851], [8.827, 3.381, 24.846], [0.074, 3.411, 22.889], [0.67, 9.679, 17.634], [6.364, 4.714, 18.118], [0.064, 8.123, 20.507], [7.05, 6.608, 18.9], [7.077, 3.414, 22.895], [7.079, 0.89, 23.096], [8.83, 8.632, 24.86], [1.541, 9.085, 15.959], [6.274, 9.782, 18.642], [7.077, 4.67, 24.479], [7.14, 2.961, 20.731], [2.284, 6.353, 18.982], [8.791, 7.302, 21.26], [8.833, 0.574, 24.907], [9.027, 6.735, 17.832], [2.466, 4.906, 17.494], [8.362, 4.597, 20.752], [3.347, 2.46, 16.262], [3.779, 2.512, 18.866], [3.587, 8.663, 22.9], [9.608, 9.76, 16.223], [8.83, 7.259, 23.388], [10.188, 8.077, 14.794], [9.082, 3.526, 12.718], [1.507, 0.889, 18.318], [0.115, 4.61, 20.828], [9.371, 0.735, 18.575], [7.422, 4.84, 15.113], [3.639, 8.661, 20.639], [3.584, 6.765, 11.982], [0.142, 1.937, 14.442], [4.712, 9.188, 16.391], [5.206, 1.568, 17.38], [8.265, 4.795, 17.433], [2.421, 4.766, 20.28], [4.013, 7.309, 18.829], [9.009, 2.653, 17.476], [0.154, 3.172, 19.077], [9.06, 7.306, 9.88], [0.536, 10.002, 20.556], [3.958, 4.628, 15.835], [7.381, 1.757, 14.691], [3.281, 8.686, 14.869], [5.342, 6.025, 16.913], [8.864, 5.723, 11.88], [6.52, 9.535, 20.831]]}, "structure_after_r2SCAN": {"cell_angstrom": [10.5, 10.5, 30.0], "elements": "O O O O O Si O Si O O O O Si O Si O Si O Si O O O O Si O Si Si Si O Si O O O Si O Si Si O Si Si O O Si O O Si O Si O O O O O O O Si Si O O O O Si O O O O O O Si O O Si O Hf O O O O Hf Hf O O Hf O O Hf O O Hf O Hf O O O O O Hf O Hf O O O O O O O Hf O O O Hf Hf Hf O O Hf O Hf Hf O O O Hf Hf Hf O O O O O O Hf Hf Hf O O Hf O O O O O O Hf Y Ag O Y O Ag Ag O Ag O Y O O O Y O O O Y Ag Y O O Ag", "tags": "000101110101011001100000000101101110000000101101110011000101111110111101122221211211221121212222121122221221211221121212221111222112111211111212111111111111111111111111", "positions_angstrom": [[1.98, 3.914, 7.85], [7.871, 2.614, 7.967], [5.545, 5.747, 6.472], [5.051, 8.051, 10.329], [4.013, 0.08, 5.891], [3.073, 3.264, 12.072], [5.141, 5.499, 10.198], [2.589, 5.961, 13.148], [9.98, 6.447, 5.09], [5.871, 2.999, 10.534], [4.756, 4.007, 8.239], [8.208, 8.223, 12.116], [0.583, 4.335, 8.579], [7.229, 9.327, 9.822], [3.442, 0.369, 12.056], [0.914, 9.46, 8.829], [7.845, 2.907, 6.352], [2.152, 4.416, 12.745], [1.903, 0.141, 9.438], [8.814, 4.104, 5.831], [8.344, 1.584, 5.517], [6.611, 7.559, 8.149], [1.002, 4.284, 5.436], [5.262, 9.753, 6.508], [1.362, 9.98, 6.315], [8.335, 0.04, 6.039], [10.143, 5.045, 5.93], [9.947, 0.928, 10.968], [5.351, 8.254, 5.884], [7.815, 6.729, 12.633], [10.05, 1.309, 12.494], [2.798, 0.661, 8.143], [3.49, 5.929, 14.501], [8.518, 8.691, 10.582], [2.554, 1.76, 12.324], [9.176, 7.733, 5.728], [5.084, 4.227, 6.67], [10.095, 8.07, 7.025], [2.203, 3.553, 6.262], [0.196, 9.522, 7.38], [6.27, 3.27, 6.102], [4.989, 9.603, 8.095], [5.707, 2.372, 12.051], [9.394, 0.018, 7.294], [8.71, 1.871, 10.391], [4.78, 3.986, 9.832], [2.123, 1.965, 5.957], [4.994, 6.703, 11.232], [9.579, 9.865, 10.73], [4.556, 3.347, 12.812], [6.756, 10.362, 6.379], [8.835, 9.25, 5.11], [3.338, 9.825, 13.234], [4.99, 0.92, 11.897], [10.26, 2.956, 8.752], [2.582, 0.539, 6.544], [6.294, 7.138, 6.601], [2.944, 10.255, 10.612], [7.734, 7.048, 5.92], [8.231, 6.553, 14.145], [8.381, 4.552, 9.628], [9.32, 5.74, 10.257], [6.24, 6.546, 12.281], [1.406, 6.997, 13.418], [0.837, 1.15, 10.134], [10.331, 5.324, 7.532], [3.332, 3.577, 10.489], [0.365, 5.218, 9.971], [8.728, 2.994, 9.244], [7.043, 2.423, 12.894], [3.7, 4.014, 5.853], [5.917, 8.678, 9.108], [7.038, 2.048, 18.595], [1.883, 6.496, 23.23], [5.38, -0.188, 24.757], [0.132, 0.126, 22.931], [5.379, 2.62, 24.695], [5.766, 2.884, 16.416], [8.883, 1.245, 23.224], [5.61, 7.35, 17.515], [9.475, 7.956, 18.594], [1.88, -0.187, 24.752], [3.634, 2.475, 20.579], [1.932, 1.441, 21.032], [5.384, 7.873, 24.703], [5.384, 6.497, 23.234], [7.42, 0.431, 16.493], [10.235, 6.155, 16.202], [3.633, 9.161, 24.329], [1.672, 6.344, 21.013], [0.134, 9.163, 24.327], [0.431, 2.226, 16.308], [3.632, 0.127, 22.937], [8.883, 5.06, 24.754], [5.378, 5.059, 24.757], [7.136, 7.905, 22.752], [2.022, 2.211, 17.531], [0.132, 5.379, 22.935], [8.123, 9.293, 17.511], [5.837, 3.885, 20.018], [1.881, 5.059, 24.75], [3.632, 5.38, 22.934], [1.879, 2.62, 24.69], [7.132, 5.38, 22.942], [1.548, 7.554, 18.626], [3.626, 2.649, 22.74], [0.13, 3.909, 24.319], [5.521, 6.515, 21.194], [0.132, 7.9, 22.749], [10.533, 5.514, 19.092], [0.198, 0.676, 20.068], [3.628, 3.91, 24.321], [5.381, 1.245, 23.228], [8.913, 1.185, 21.041], [7.594, 7.443, 16.813], [7.134, 9.163, 24.333], [5.393, 1.423, 21.115], [1.881, 1.244, 23.221], [7.089, 5.503, 20.689], [1.886, 7.871, 24.698], [8.881, 2.621, 24.693], [0.127, 2.651, 22.736], [0.717, 9.086, 17.624], [6.401, 4.041, 17.96], [0.112, 7.433, 20.37], [7.104, 5.92, 18.755], [7.13, 2.654, 22.742], [7.132, 0.13, 22.943], [8.884, 7.872, 24.706], [1.612, 8.579, 15.918], [6.305, 9.121, 18.537], [7.13, 3.91, 24.326], [7.192, 2.24, 20.581], [2.365, 5.696, 18.876], [8.863, 6.548, 21.109], [8.887, -0.186, 24.754], [9.076, 6.083, 17.698], [2.589, 4.289, 17.368], [8.416, 3.871, 20.614], [3.356, 1.862, 16.12], [3.848, 1.825, 18.728], [3.641, 7.903, 22.747], [9.678, 9.206, 16.185], [8.884, 6.499, 23.235], [10.242, 7.631, 14.764], [9.08, 3.476, 12.748], [1.556, 0.302, 18.227], [0.162, 4.012, 20.716], [9.429, 0.078, 18.496], [7.612, 4.58, 15.022], [3.719, 8.055, 20.488], [3.589, 6.611, 12.009], [0.086, 1.74, 14.389], [4.766, 8.622, 16.281], [5.232, 0.906, 17.212], [8.3, 4.141, 17.255], [2.473, 4.024, 20.095], [4.097, 6.626, 18.683], [9.074, 2.005, 17.404], [0.192, 2.509, 19.025], [9.046, 7.298, 9.849], [0.602, 9.311, 20.337], [4.017, 4.048, 15.66], [7.44, 1.359, 14.625], [3.31, 8.306, 14.739], [5.464, 5.403, 16.702], [8.847, 5.677, 11.832], [6.581, 8.776, 20.706]]}, "run_times": ["melt and quench of 2 cells with the learned potential PET-MAD, 64 runs (168 atoms): 2,908 to 5,626 s each on 4 vCPUs (AMD EPYC, Intel Xeon).", "r²SCAN relaxation, 120 runs (168 atoms): 112 to 866 s each on 16 vCPUs (AMD EPYC, Intel Xeon).", "HSE06 single point, 4 runs (168 atoms): 666 to 1,757 s each on 16 vCPUs (AMD EPYC, Intel Xeon)."]}